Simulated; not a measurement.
{"formula": "La2MgPt3Sn4", "space_group": "P-4m2", "property": "optical response and colour of a metal", "method": {"name": "r²SCAN", "program": "dft", "known_error": "In our tests on 21 metals, its reflectance near 633 nm missed the measured one by 4 percentage points in the median, but by 19 to 28 in copper, TiN and AuAl₂, and in an earlier test by 38 in VN."}, "notes": ["The spectrum is that of independent particles, without local fields or spin–orbit coupling. The free electrons' damping isn't calculated, but taken as 0.1 eV. The transitions between bands are smeared by 0.1 eV, and their lifetimes, which would smooth peaks and dips, are left out.", "A reflectance is a flat surface's at normal incidence, and the colour is that of its mirror reflection in daylight. They and ε are means over polarisations. The film is free-standing and has that mean ε, and the sunlight is AM1.5G. The sphere is far smaller than the wavelength, and a value for a range is a mean over photon energy.", "r²SCAN misplaces the f levels of La, so the transitions from or to them are unreliable.", "The lowest plasmon is taken as the first energy at which ε₁ rises through zero with an ε₂ under 2, or under 5 if that zero is sharp. The strongest peak of energy loss can lie far higher. Over 8 eV ε₁ often grazes zero, so the plasmon can be many eV wide, and another zero could have counted. Its energy hasn't been tested against measurement."], "values": {"unscreened_plasma_energy_of_free_electrons_eV": 4.36, "least_unscreened_plasma_energy_over_polarisations_eV": 3.31, "polarisation_of_plasmon_and_onset": "across c", "lowest_plasmon_eV": 13.04, "interband_onset_eV": null, "reflectance_percent": {"450 nm": 44, "550 nm": 48, "633 nm": 47, "650 nm": 46}, "permittivity_at_633_nm": {"ε1": 3.4, "ε2": 16}, "interband_ε2": {"0.5 eV": 41, "0.75 eV": 28, "1 eV": 18, "1.25 eV": 14, "1.5 eV": 16, "2 eV": 16, "3 eV": 11, "5 eV": 8.0}, "colour_CIELAB": {"L*": 75, "a*": -2, "b*": 4, "C*": 4}, "sunlight_absorbed_by_an_opaque_piece_percent": 46, "daylight_through_a_10_nm_film_percent": 29, "width_of_hyperbolic_range_eV": 0.0, "absorption_of_a_small_sphere_in_water_um2_per_um3": {"400 to 700 nm": 17, "700 to 1350 nm": 8.3}, "mean_interband_ε2_from_800_to_2500_nm": 21}, "structure": {"cell": {"a": 4.52, "c": 11.371}, "sites": [["La", "2g", 0, 0.5, 0.2542], ["Mg", "1a", 0, 0, 0], ["Pt", "1b", 0.5, 0.5, 0], ["Pt", "2g", 0, 0.5, 0.627], ["Sn", "1c", 0.5, 0.5, 0.5], ["Sn", "1d", 0, 0, 0.5], ["Sn", "2g", 0, 0.5, 0.8584]], "relaxed_in": "r²SCAN", "starting_structure": "a calculated one from the Alexandria database"}, "ground_state": {"method": "r²SCAN", "program": "dft", "energy_above_hull_meV_per_atom": 34, "magnetic_order": "none"}, "notes_on_the_results": {"notes": ["The free electrons' plasma energy is 4.36 eV (4.8 across c and 3.3 along c). The plasmon is given for light polarised across c, where the crystal conducts best. That polarisation's ε₁ first rises through zero at 1.40 eV, but with an ε₂ of 15 that is too damped to count as a plasmon. The lowest zero that is sharp, or has little loss, is the plasmon at 13.04 eV.", "For light polarised across c, the ε₂ of the transitions between bands is already over 1 at 0.3 eV, the lowest energy that is looked at, so no onset is given. A clear window, in which it stays under 1 just above the plasmon, is looked for only where the plasmon lies under 5 eV.", "The absorption of a small sphere of it in water has no strong, clear peak between 0.5 and 5 eV, but rises to 60 μm² per μm³ by 5 eV. The sphere's plasmon needs ε₁ near −3.5 and a small ε₂.", "From 2.32 eV to 2.66 eV, ε₁ is negative for one polarisation and positive for another, and that is the widest of several such stretches. But to count as hyperbolic it has to be larger in size than ε₂ in both, and no such range is 0.05 eV wide. Within that stretch it comes nearest at 2.44 eV, where ε is −1.0 + 14i across c and 2.4 + 13i along c."]}, "run_times": {"this_property": ["r²SCAN single point with independent-particle optics (10 atoms, 256 k-points, 128-point k-mesh for the optics, 178 bands, k·p interpolation between the k-points): 2.0 min on 4 vCPUs (AMD EPYC)."]}}